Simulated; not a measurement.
{"formula": "La2Pt3CuSn4", "space_group": "P-4m2", "property": "Bader charges", "method": {"name": "r²SCAN, with Bader's analysis of the density", "program": "our DFT code", "known_error": "In our tests on over 100 crystals, our DFT code's and VASP's mean charges of an element differed by 0.01 e in the median, and by about 0.3 e at most, in perchlorates, where our DFT code's match a calculation with all the electrons."}, "notes": ["Sites are numbered by element in the order of the structure's list, and are given only where an element's atoms differ by 0.05 e or more.", "A Bader charge is not an oxidation state: in a salt it's usually smaller, and in an alloy it also counts how the atoms share the space.", "Our own script averages the atoms' charges, and gives any maximum of the density on a bond between two like atoms of a non-metal or metalloid to those atoms.", "Electrons between the atoms, as in an electride, count as an atom's unless the density has a maximum there.", "The values leave out spin–orbit coupling."], "structure": {"cell": {"a": 4.568, "c": 10.767}, "sites": [["La", "2g", 0, 0.5, 0.2406], ["Pt", "1a", 0, 0, 0], ["Pt", "2g", 0, 0.5, 0.6298], ["Cu", "1b", 0.5, 0.5, 0], ["Sn", "1c", 0.5, 0.5, 0.5], ["Sn", "1d", 0, 0, 0.5], ["Sn", "2g", 0, 0.5, 0.874]], "relaxed_in": "r²SCAN", "starting_structure": "a calculated one from the Alexandria database"}, "values": {"mean_charges_e": {"La": 1.63, "Pt": -1.45, "Cu": -0.27, "Sn": 0.34}, "charges_of_unlike_sites_e": {"Pt1": -1.3, "Pt2": -1.52, "Sn1": 0.52, "Sn2": 0.52, "Sn3": 0.16}, "mean_basin_volumes_Å3": {"La": 23.0, "Pt": 26.2, "Cu": 16.7, "Sn": 20.9}}, "ground_state": {"method": "r²SCAN", "program": "our DFT code", "energy_above_hull_meV_per_atom": 13, "magnetic_order": "none"}, "run_times": {"this_property": ["Our DFT code, r²SCAN single point with Bader charges (10 atoms, 384 k-points): 48 s on 4 vCPUs (AMD EPYC)."]}}